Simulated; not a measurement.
{"formula": "Cd7ZnTe8", "space_group": "F-43m", "property": "doping limits", "method": {"name": "r²SCAN+rVV10 supercells of the charged native defects, at one k-point, corrected for their size, and set against HSE06's band edges", "program": "VASP 6.6.1, with our DFT code for the band edges and the permittivity, and pydefect 0.10.1 for the correction", "known_error": "Where two crystals' limits differed by 0.75 eV or more, the one with the lower value had reached the higher measured carrier density in 26 of 26 p-type pairs, mostly against three oxides, and 36 of 47 n-type ones, and in wide gaps the limits can be too hopeful by 0.7 eV or more."}, "notes": ["The limits are from vacancies of Cd, Zn and Te; interstitial Cd, Zn and Te; the antisites Te on Cd, Te on Zn, Cd on Te and Zn on Te. Net charges are in brackets, with any spin. With its electrons paired, each is taken at its usual charges, or, if it has none, at growing charges of both signs, up to one that is too great for it, and beyond 4 only as far as its ions' full charges lead. Unpaired electrons are tried where one of those states has a level for them. A listed state needn't be the defect's stable one anywhere in the gap, and at a high charge may include carriers that the host traps beside it. The supercell has 64 atoms, and its images lie 12.9 Å apart. There, at one mean-value k-point, away from Γ, VASP relaxed 67 defect structures with PBEsol, and then, with r²SCAN+rVV10, each defect's best at each charge that it held. A relaxation stops, often at its first step in the second functional, once it is predicted to gain under 4 meV more in the first or 8 meV in the second, and that gain is counted. One that runs out of steps may have up to 50 meV left. The size correction (after Kumagai and Oba) uses a static permittivity of 10.5.", "A limit is the Fermi level at which the first of these native defects costs nothing, and says nothing of whether a dopant dissolves or is shallow.", "The remaining notes are on the crystal's structure and ground state.", "Without spin–orbit coupling, a narrow gap in r²SCAN+rVV10 of a compound of Sb, Te, Hg or Tl can be too wide as well as too narrow.", "With spin–orbit coupling a gap in r²SCAN+rVV10 is usually too narrow, so it needn't be nearer the real one than the gap without."], "caution": "Some of these results are doubtful; see the notes after them.", "values": {"host_band_gap_eV": 1.61, "p_type_limit_above_valence_band_eV": -0.24, "n_type_limit_below_conduction_band_eV": -0.16, "growth_for_these_limits": "the best for each doping"}, "structure": {"cell": {"a": 12.924}, "sites": [["Cd", "4a", 0, 0, 0], ["Cd", "24g", 0.0015, 0.25, 0.25], ["Zn", "4b", 0.5, 0.5, 0.5], ["Te", "16e", 0.3804, 0.3804, 0.3804], ["Te", "16e", 0.8749, 0.8749, 0.8749]], "relaxed_in": "r²SCAN+rVV10", "starting_structure": "an ordered model of a disordered alloy, made by putting other elements into a structure from the Materials Project or the Crystallography Open Database and relaxing it with the learned potential PET-OMat"}, "ground_state": {"method": "r²SCAN+rVV10", "program": "our DFT code", "energy_above_hull_meV_per_atom": 7, "magnetic_order": "none"}, "notes_on_the_results": {"notes": ["Aligned by the mean electrostatic potential, HSE06's valence-band top lies 0.22 eV below r²SCAN+rVV10's, and its conduction-band bottom 0.20 eV above r²SCAN+rVV10's, whose gap is 1.18 eV with the supercell's settings. These values leave out spin–orbit coupling, which narrows the ground state's gap by 0.26 eV. The chemical potentials are bounded by the crystal's competing phases, calculated in our DFT code with r²SCAN+rVV10 at 0 K. Any lower form of its own formula is ignored. These energies put the crystal 7 meV per atom above its competing phases of other formulas, which is within the functional's error, so it is taken as level with them, which narrows the chemical potentials' range or fixes them.", "p-type limit: −0.24 eV, counted from the valence-band top into the gap, and so inside the band. Only with the Fermi level there would interstitial Cd (2+) cost nothing. By HSE06's edges that is too near the edge to tell whether p-type doping is hindered. This is with chemical potentials, counted from the elements at 0 K, of −1.03 eV for Cd, −1.07 eV for Zn and 0.00 eV for Te, in equilibrium with elemental Te, solid CdTe from the Materials Project and solid ZnTe from the Materials Project.", "In that growth, with the Fermi level at the valence-band top, the formation energies, in the order in which the donors would pin it, are 0.49 eV for interstitial Cd (2+), 0.59 eV for interstitial Zn (2+), 0.78 eV for Te on Cd (2+), 0.80 eV for Te on Zn (2+), 1.34 eV for the Te vacancy (2+), 3.03 eV for Zn on Te (4+), 3.05 eV for Cd on Te (4+), 0.82 eV for Te on Zn (+, spin 1/2), 0.94 eV for Te on Cd (+, spin 1/2), 2.84 eV for Cd on Te (3+, spin 1/2), 3.30 eV for Zn on Te (3+, spin 1/2), 2.40 eV for Cd on Te (2+), 2.99 eV for Zn on Te (2+), 1.81 eV for interstitial Zn (+, spin 1/2), 2.04 eV for interstitial Cd (+, spin 1/2), 3.28 eV for Cd on Te (+, spin 1/2) and 3.70 eV for Zn on Te (+, spin 1/2). Where a defect costs more at a greater charge, by these energies it never takes that charge with the Fermi level in the gap. Interstitial Cd (2+) has 4 Te at 2.86 Å and 6 Cd at 3.33 to 3.41 Å.", "n-type limit: −0.16 eV, counted from the conduction-band bottom into the gap, and so inside the band. Only with the Fermi level there would the Zn vacancy (2−) cost nothing. By HSE06's edges that is too near the edge to tell whether n-type doping is hindered. This is with chemical potentials, counted from the elements at 0 K, of 0.00 eV for Cd, −0.03 eV for Zn and −1.03 eV for Te, in equilibrium with elemental Cd, solid CdTe from the Materials Project and solid ZnTe from the Materials Project.", "In that growth, with the Fermi level at the conduction-band bottom, the formation energies, in the order in which the acceptors would pin it, are 0.31 eV for the Zn vacancy (2−), 0.44 eV for the Cd vacancy (2−), 1.44 eV for the Te vacancy (2−), 4.13 eV for Cd on Te (4−), 2.10 eV for Zn on Te (2−), 3.18 eV for Zn on Te (3−, spin 1/2), 2.12 eV for Cd on Te (2−), 4.34 eV for Zn on Te (4−), 3.30 eV for Cd on Te (3−, spin 1/2), 1.51 eV for the Te vacancy (−, spin 1/2), 3.23 eV for interstitial Te (2−), 1.90 eV for Cd on Te (−, spin 1/2), 2.05 eV for Zn on Te (−, spin 1/2) and 3.37 eV for interstitial Te (−, spin 1/2). Where a defect costs more at a greater charge, by these energies it never takes that charge with the Fermi level in the gap. Around the Zn vacancy (2−), its 4 nearest Te (at first 2.68 Å away) move about 0.1 Å inwards.", "Te on Cd (4+), Te on Cd (3+), Te on Zn (4+) and Te on Zn (3+) are left out, since each doesn't hold that charge here, and takes electrons from the valence band or from distant atoms. Whether a defect holds a charge was tested only in PBEsol or r²SCAN, so a state that is left out might be held with the Fermi level between r²SCAN's band edge and HSE06's. The p-type limit lies beyond r²SCAN's own band edge, so such a state could pin the Fermi level sooner. A hole or an electron in a wide orbital that is made of a band's own states is taken to move with that band's edge from r²SCAN to HSE06. The formation energies above include that change, which is 0.20 eV for interstitial Cd (+, spin 1/2), 0.40 eV for Zn on Te (4−) and 0.20 eV for Zn on Te (3−, spin 1/2).", "The remaining notes are on the crystal's structure and ground state.", "The ground state's band edges weren't searched for again with spin–orbit coupling, so its gap with that may be too wide."]}, "run_times": {"this_property": ["Our DFT code, r²SCAN single point, 2 runs (16 atoms): 9 s (16 k-points) and 15 s (4×4×4 k-mesh) on 4 vCPUs (AMD EPYC).", "Our DFT code, r²SCAN single point with band energies, 3 runs (16 atoms): from 8 s (16 k-points, bands at 2 k-points) to 26 s (16 k-points, bands at 22 k-points) on 4 vCPUs (AMD EPYC), summing to 53 s.", "Our DFT code, HSE06 single point (16 atoms, 3×3×3 k-mesh): 67 s on 16 vCPUs (AMD EPYC).", "Our DFT code, r²SCAN DFPT Γ-point phonons, permittivity and Born charges with their ground state (16 atoms, 4×4×4 k-mesh, 4×4×4 k-mesh for the density and further k-points of its own for the field's response): 3.0 min on 16 vCPUs (AMD EPYC).", "pydefect, finite-size charge corrections, 98 runs: 2 to 4 s each on 4 vCPUs, summing to 3.9 min.", "Its runs, timed or not, include those on the perfect crystal, and any on an element, but not those behind its hull of competing phases."]}}